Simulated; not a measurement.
{"material": "amorphous C₃₈Si₃₈H₂₄ at 1.773 g/cm³", "nominal_atomic_percent": {"C": 38.0, "H": 24.0, "Si": 38.0}, "how_its_cells_were_made": "Learned potentials (NEPs) cooled 6 melts of about 120 atoms (starting temperature 3200 to 3800 K) at 7 to 130 K/ps, at the stated density. Of several coolings of each, the amorphous one of lowest energy was annealed by the learned potential PET-MAD. The amorphous ones were 6 from the NEP fitted to PBEsol. VASP, in r²SCAN+rVV10 without spin, then relaxed each glass's atoms at 0 K. Springs hindered gas molecules from forming while it was hot. The density is an input. So fast a quench leaves far more dangling bonds than a real film has, and the composition may really crystallise or unmix.", "cells": 6, "density": {"method": "It's an input.", "g_per_cm3": 1.77}, "pressure": {"method": "The static pressure at that density, in r²SCAN+rVV10 by our DFT code.", "known_error": "It was within 1.5 GPa of VASP's in 19 films. It depends on the quench, and isn't a prediction of a deposited film's stress.", "gpa": -2.8}, "thermal_conductivity": {"method": "Calculated by the harmonic theory of Allen and Feldman, in r²SCAN+rVV10 without spin, by our plane-wave PAW DFT code. That relaxed each cell's atoms again at its volume, to 0.003 eV/Å, and found its force constants by perturbation theory, at 500 eV and the k-point (¼, ¼, ¼). They were interpolated to 4×4×4 wavevectors, with the long-ranged forces of the Born charges. Those forces are left out in cells 1, 2, 3, 4 and 6, where the filled and empty levels at that k-point, which may be a defect's, lie within 0.5 eV, and the levels there are smeared by 0.05 eV. A mode's diffusivity sums its couplings to the others by the heat flux, and we gave that sum's delta function a Gaussian's standard deviation of 1.7 to 1.8 meV, which is four spacings of the lower half of the modes. The modes have Bose–Einstein statistics, and the structure is frozen at every temperature. Anharmonicity, the long free paths of sound waves, any electrons' heat and a film's interfaces are left out.", "known_error": "It failed its check, and can read far too low. For 17 films of silicon nitride, silicon and carbon at room temperature, it gave a median 0.7 of the measured value, and 0.4 to 1.0 for eight in ten. It told them apart no better than one constant does. Hydrogenated silicon came out at a third of the measured value, and a bulk diamond-like carbon at under a tenth. Three carbon films read 0.8 to 1.5 at room temperature, and 0.4 to 0.9 at 100 K.", "numerical_tests": "In tests on ten networks' cells, more k-points moved the value at 300 K by 1% or less, and the Born charges' forces by up to 3%. Twice the atoms raised silicon's by 11%. VASP's force constants, with our own sum, agreed within about 1% in one cell.", "cautions": ["Some of these results are doubtful; see the notes after them."], "at_300_k_w_per_m_k": 0.623, "its_standard_error_over_the_cells": 0.02, "by_cell_at_300_k_w_per_m_k": {"1": 0.616, "2": 0.602, "3": 0.621, "4": 0.679, "5": 0.659, "6": 0.562}, "thermal_diffusivity_at_300_k_mm2_per_s": 0.421, "by_temperature_w_per_m_k": {"100 K": 0.281, "150 K": 0.414, "200 K": 0.508, "250 K": 0.575, "300 K": 0.623, "400 K": 0.685, "500 K": 0.721, "600 K": 0.743}, "notes_on_the_results": {"cautions": ["In cell 5, halving or doubling the Gaussian changes the value at 300 K by 12%.", "In every cell, halving or doubling the Gaussian changes the value at 100 K by 11 to 27%."]}}, "minimum_thermal_conductivity": {"method": "Cahill and Pohl's formula, for comparison, with the speeds of sound from Voigt's averages of VASP's r²SCAN+rVV10 elastic constants. For those a learned potential proposed how the ions follow a strain.", "known_error": "For 17 films, the value at 300 K was a median 0.75 of the measured one, and 0.55 to 1.5 for eight in ten. It told them apart no better than one constant does.", "longitudinal_and_transverse_speeds_km_per_s": [7.58, 4.73], "at_300_k_w_per_m_k": 1.3, "at_high_temperature_w_per_m_k": 1.6}, "thermodynamics": {"method": "Our harmonic sums over the same r²SCAN+rVV10 modes of our DFT code, at constant volume.", "known_error": "They weren't checked against measurements. They leave out anharmonicity, expansion, the glass transition and the configurational entropy.", "heat_capacity_j_per_g_k": {"100 K": 0.195, "150 K": 0.371, "200 K": 0.544, "250 K": 0.701, "300 K": 0.834, "400 K": 1.03, "500 K": 1.16, "600 K": 1.25}, "vibrational_entropy_at_300_k_j_per_k_and_mole_of_atoms": 9.53, "zero_point_energy_mev_per_atom": 136.0}, "vibrations": {"method": "Our sums over the same harmonic r²SCAN+rVV10 modes and Allen–Feldman diffusivities of our DFT code, with the cells pooled. A participation ratio is 1 where all atoms share a mode's energy equally.", "known_error": "They weren't checked against measurements. In four cells of various glasses, VASP's wavenumbers agreed within about 5 cm⁻¹ (root mean square). So small a cell describes the lowest band poorly, and overstates a localised mode's participation ratio.", "columns": ["per cent of the modes", "their mean diffusivity in mm²/s", "per cent of the conductivity at 300 K", "their mean participation ratio at Γ", "per cent of the infrared intensity at Γ, by the Born charges of cell 5"], "by_wavenumber_per_cm": {"0 to 200": [7.2, 1.165, 37.1, 0.31, 0.4], "200 to 400": [22.6, 0.493, 43.1, 0.34, 2.5], "400 to 600": [17.7, 0.237, 12.5, 0.29, 8.3], "600 to 800": [22.0, 0.121, 5.1, 0.23, 44.2], "800 to 1000": [19.0, 0.089, 2.2, 0.14, 31.5], "1000 to 1200": [3.1, 0.013, 0.0, 0.03, 3.5], "1200 to 1400": [0.5, 0.001, 0.0, 0.02, 0.3], "1400 to 1600": [0.1, 0.0, 0.0, 0.02, 0.0], "1600 to 1800": [0.1, 0.003, 0.0, 0.01, 2.1], "1800 to 2000": [0.1, 0.0, 0.0, 0.01, 0.0], "2000 to 2200": [4.0, 0.005, 0.0, 0.01, 4.3], "2200 to 2400": [0.6, 0.001, 0.0, 0.01, 0.0], "2800 to 3000": [0.7, 0.0, 0.0, 0.01, 0.0], "3000 to 3200": [2.4, 0.0, 0.0, 0.01, 0.1]}}, "notes_on_the_results": {"remarks": ["The cells that count have small voids, as 4% of their volume lies over 2.5 Å from any atom."]}, "run_times": ["r²SCAN+rVV10 relaxation, perturbation theory and Allen–Feldman sums in our DFT code, 5 runs (118 to 124 atoms): 1,086 to 1,670 s each on 16 vCPUs (AMD EPYC).", "r²SCAN+rVV10 relaxation, perturbation theory with a field and Allen–Feldman sums in our DFT code (118 atoms): 1,505 s on 16 vCPUs (AMD EPYC)."]}